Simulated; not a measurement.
{"formula": "Mg2Zn11", "space_group": "Pm-3", "property": "optical response and colour of a metal", "method": {"name": "r²SCAN", "program": "dft", "known_error": "In our tests on 21 metals, its reflectance near 633 nm missed the measured one by 4 percentage points in the median, but by 19 to 28 in copper, TiN and AuAl₂, and in an earlier test by 38 in VN."}, "notes": ["The spectrum is that of independent particles, without local fields or spin–orbit coupling. The free electrons' damping isn't calculated, but taken as 0.1 eV. The transitions between bands are smeared by 0.1 eV, and their lifetimes, which would smooth peaks and dips, are left out.", "A reflectance is a flat surface's at normal incidence, and the colour is that of its mirror reflection in daylight. They and ε are means over polarisations. The film is free-standing and has that mean ε, and the sunlight is AM1.5G. The sphere is far smaller than the wavelength, and a value for a range is a mean over photon energy.", "The lowest plasmon is taken as the first energy at which ε₁ rises through zero with an ε₂ under 2, or under 5 if that zero is sharp. The strongest peak of energy loss can lie far higher. Over 8 eV ε₁ often grazes zero, so the plasmon can be many eV wide, and another zero could have counted. Its energy hasn't been tested against measurement."], "caution": "The crystal's structure or ground state is in some doubt; see the notes after the results.", "values": {"unscreened_plasma_energy_of_free_electrons_eV": 4.2, "lowest_plasmon_eV": 12.42, "interband_onset_eV": null, "reflectance_percent": {"450 nm": 80, "550 nm": 77, "633 nm": 73, "650 nm": 73}, "permittivity_at_633_nm": {"ε1": -16, "ε2": 55}, "interband_ε2": {"0.5 eV": 110, "0.75 eV": 88, "1 eV": 62, "1.25 eV": 52, "1.5 eV": 54, "2 eV": 53, "3 eV": 15, "5 eV": 2.1}, "plasmonic_quality_−ε1/ε2_at_633_nm": 0.3, "colour_CIELAB": {"L*": 90, "a*": -1, "b*": -3, "C*": 3}, "sunlight_absorbed_by_an_opaque_piece_percent": 26, "daylight_through_a_10_nm_film_percent": 6, "absorption_of_a_small_sphere_in_water_um2_per_um3": {"400 to 700 nm": 5.4, "700 to 1350 nm": 2.5}, "mean_interband_ε2_from_800_to_2500_nm": 70}, "structure": {"cell": {"a": 8.398}, "sites": [["Mg", "6f", 0.1986, 0, 0.5], ["Zn", "1a", 0, 0, 0], ["Zn", "6g", 0.3388, 0.5, 0], ["Zn", "6h", 0.2702, 0.5, 0.5], ["Zn", "8i", 0.2817, 0.2817, 0.2817], ["Zn", "12j", 0, 0.1578, 0.2635]], "relaxed_in": "r²SCAN", "starting_structure": "a measured one from the Crystallography Open Database"}, "ground_state": {"method": "r²SCAN", "program": "dft", "energy_above_hull_meV_per_atom": 0, "magnetic_order": "none"}, "notes_on_the_results": {"notes": ["The mean ε₁ first rises through zero at 1.28 eV, but with an ε₂ of 52 that is too damped to count as a plasmon. The lowest zero that is sharp, or has little loss, is the plasmon at 12.42 eV.", "The mean ε₂ of the transitions between bands is already over 1 at 0.3 eV, the lowest energy that is looked at, so no onset is given. A clear window, in which it stays under 1 just above the plasmon, is looked for only where the plasmon lies under 5 eV.", "The absorption of a small sphere of it in water has no strong, clear peak between 0.5 and 5 eV, but rises to 59 μm² per μm³ by 5 eV. The sphere's plasmon needs ε₁ near −3.5 and a small ε₂.", "The remaining notes are on the crystal's structure and ground state.", "Its volume ends 5% smaller than in the measured structure from which it began, which is beyond the usual error."]}, "run_times": {"this_property": ["r²SCAN single point with independent-particle optics (39 atoms, 108 k-points, 179 empty bands): 38 min on 16 vCPUs (AMD EPYC)."]}}